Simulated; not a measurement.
{"formula": "YRh3B2", "space_group": "P6/mmm", "property": "plasma frequency and Fermi velocity", "method": {"name": "r²SCAN", "program": "The DFT code and BoltzTraP2 26.3.1", "known_error": "In our tests on 28 metals, its plasma frequencies missed the measured ones by 13% in the median and were mostly too high, most of all in the magnets Fe and FeSn, at 1.7 and 2.6 times the measured."}, "notes": ["BoltzTraP2 interpolated the bands from 209 irreducible k-points. The sums over the Fermi surface are at 300 K, without spin–orbit coupling. The plasma frequency is Drude's, unscreened. All electrons are taken to have one mean free path λ, which isn't calculated. Correlations that make electrons heavier are left out."], "values": {"plasma_frequency_eV": 4.75, "rms_fermi_velocity_1e5_m_per_s": 5.58, "resistivity_times_mean_free_path_1e-16_ohm_m2": 13.0, "lowest_plasma_frequency_eV": 2.92, "highest_plasma_frequency_eV": 7.11, "resistivity_times_mean_free_path_along_best_axis_1e-16_ohm_m2": 6.21, "resistivity_times_mean_free_path_along_worst_axis_1e-16_ohm_m2": 28.5}, "structure": {"cell": {"a": 5.394, "c": 3.115}, "sites": [["Y", "1a", 0, 0, 0], ["Rh", "3g", 0.5, 0, 0.5], ["B", "2c", "1/3", "2/3", 0]], "relaxed_in": "r²SCAN", "starting_structure": "a calculated one from the Materials Project"}, "ground_state": {"method": "r²SCAN", "program": "dft", "energy_above_hull_meV_per_atom": 2, "magnetic_order": "none"}, "notes_on_the_results": {"notes": ["The plasma frequency is 2.92 eV in the ab plane and 7.11 along c, with a root mean square of 4.75.", "The resistivity times λ is 28.5 × 10⁻¹⁶ Ω m² in the ab plane and 6.21 along c, with a harmonic mean of 13.0."]}, "run_times": {"this_property": ["r²SCAN single point with band energies, 3 runs (6 atoms, 832 k-points): from 7 s (bands at 320 k-points) to 14 s (bands at 209 k-points) on 4 vCPUs, summing to 30 s.", "BoltzTraP2, band interpolation and Boltzmann transport, 2 runs (6 atoms, 5 bands): 6 s (96 irreducible k-points) and 6 s (209 irreducible k-points) on 4 vCPUs (Intel Xeon).", "Together these used 2.8 vCPU-minutes."]}}